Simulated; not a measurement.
{"formula": "SrCa2SnSe4", "space_group": "P2/m", "property": "spin–orbit splittings at the band edges", "method": {"name": "r²SCAN with spin–orbit coupling", "program": "dft", "known_error": "In our tests on 11 semiconductors with no atom heavier than tellurium, r²SCAN's split-off energies were typically 5% under the measured ones (in Carrier and Wei, arXiv:cond-mat/0403409), while its gaps are usually too narrow, and its spin splittings have had only one test against measurement (Sakano et al., arXiv:1205.3005)."}, "notes": ["The bands, and so the gap, were made self-consistent with spin–orbit coupling, with no atom moved.", "The crystal has an inversion, which with time reversal keeps every level twofold, so no band's spins are split.", "Coordinates of k are in the reciprocal axes of the conventional cell.", "The remaining notes are on the crystal's structure and ground state.", "The gap in r²SCAN+rVV10 is typically 20 to 30% too narrow, by our tests."], "values": {"r²SCAN_gap_without_the_coupling_eV": 2.04, "r²SCAN_gap_with_the_coupling_eV": 1.99, "valence_top_at": "zone-boundary point k = (0, 0, 0.5)", "conduction_bottom_at": "zone-boundary point k = (0.5, 0, 0)", "valence_spin_splitting_meV": 0, "valence_spin_splitting_coefficient_α_eV_Å": 0, "conduction_spin_splitting_meV": 0, "conduction_spin_splitting_coefficient_α_eV_Å": 0}, "structure": {"cell": {"a": 7.366, "b": 4.256, "c": 7.42, "beta": 109.37}, "sites": [["Sr", "1a", 0, 0, 0], ["Ca", "1f", 0, 0.5, 0.5], ["Ca", "1g", 0.5, 0, 0.5], ["Sn", "1e", 0.5, 0.5, 0], ["Se", "2m", 0.2496, 0, 0.7401], ["Se", "2n", 0.2567, 0.5, 0.2617]], "relaxed_in": "r²SCAN+rVV10", "starting_structure": "a calculated one from the Alexandria database"}, "ground_state": {"method": "r²SCAN+rVV10", "program": "dft", "energy_above_hull_meV_per_atom": 42, "magnetic_order": "none"}, "notes_on_the_results": {"notes": ["Without the coupling, neither edge is a threefold level that lies clear of the other bands, so no split-off energy is given."]}, "run_times": {"this_property": ["r²SCAN single point, 2 runs (8 atoms): 8 s (48 k-points) and 22 s (168 k-points) on 4 vCPUs (AMD EPYC).", "r²SCAN single point with band energies, 3 runs (8 atoms, 48 k-points): from 13 s (bands at 10 k-points) to 21 s (bands at 109 k-points) on 4 vCPUs (AMD EPYC), summing to 50 s.", "r²SCAN+SOC single point with band energies (8 atoms, 48 k-points, with a search for the band edges over many further k-points): 11 s on 16 vCPUs (AMD EPYC).", "Together these used 8.3 vCPU-minutes."]}}